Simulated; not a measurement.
{"material": "amorphous Hf₆₀Y₃₂La₈ oxide", "family": "amorphous high-κ oxides", "design": {"base": "Hf", "second": "La", "second_percent": 8, "third": "Y", "third_percent": 32, "fourth": null, "fourth_percent": 0, "nitrogen": 0}, "nominal_atomic_percent": {"Hf": 21.43, "La": 2.86, "O": 64.29, "Y": 11.43}, "method": "The learned potential PET-MAD-S 1.6 cooled 6 melts of about 98 atoms (starting temperature 4500 K) at 98 to 99 K/ps, with its pressure corrected to DFT's, to 45% of their starting temperature, and then to 300 K in a few ps. r²SCAN+rVV10 then relaxed each glass's atoms and volume at 0 K. Springs kept the hot anions from pairing. So fast a quench leaves more disorder than a real glass has, and the composition may really crystallise or unmix. VASP then calculated the cells in r²SCAN+rVV10 at one k-point, without spin. A cell counts as relaxed if no force is over 0.15 eV/Å. A learned potential proposes how the ions follow a strain or a field, and directions in which it slides are pinned. That can leave one cell's modulus a fifth too high. The moduli are Voigt's averages, an upper bound. Neighbours are counted within 1.32 times the cation's usual distance to its three nearest anions, and their means are over the cations. The mean bond length averages each kind of bond's median. The formation energy is from the elements' crystals and molecules, whose runs had their own cutoff and k-meshes, with no correction. The electrons' responses are plain r²SCAN's. The spectrum is of independent electrons on a finer mesh, with the empty bands raised by HSE06's shift. Tauc's line is fitted where α is 30,000 to 200,000 per cm, and no gap is given where it ends well below the cells' lowest transitions. The index is at 633 nm, from ε∞ in a finite field, with that spectrum's dispersion.", "check_against_measurements": {"summary": "Against measurements on dense films and bulk glasses of oxides and oxynitrides, this method's mean error, and its root-mean-square error in a change, were: density 1% low and 5% (45 cases); Young's modulus 18% low and 21% (29 cases); index 1% high and 3% (34 cases); dielectric constant κ 3% low and 37% (76 cases); Tauc gap 13% low and 23% (31 cases, and 1 with no value). Over amorphous materials of all sorts, they were 1% high and 2% for 50 bond lengths, and 1% high and 13% for 53 coordination numbers. No formation energy or thermal conductivity was compared.", "properties": {"density": {"bar": "met", "least_change_taken_as_resolved": "12%"}, "Young's modulus": {"bar": "missed, with an error in a change of 21% (23% among films), against a bar of 11% and 64% for predicting no change", "least_change_taken_as_resolved": "26%"}, "refractive index": {"bar": "missed, with an error in a change of 4.1% among films, against a bar of 3.5% and 19% for predicting no change", "least_change_taken_as_resolved": "7%"}, "dielectric constant κ": {"bar": "missed, with an error in a change of 37% (45% among films), against a bar of 15% and 90% for predicting no change", "least_change_taken_as_resolved": "57%"}, "Tauc gap": {"bar": "missed, with an error in a change of 23%, against a bar of 9% and 39% for predicting no change", "least_change_taken_as_resolved": "26%"}, "mean bond length": {"bar": "missed, with an error in a change of 2.7% among films, against a bar of 2% and 22% for predicting no change", "least_change_taken_as_resolved": "4%"}, "mean coordination number": {"bar": "missed, with an error in a change of 13% (15% among films), against a bar of 10% and 69% for predicting no change", "least_change_taken_as_resolved": "17%"}}}, "density_g_per_cm3": {"mean": 7.995, "standard_error": 0.062, "cells": 6}, "youngs_modulus_gpa": {"mean": 136.032, "standard_error": 5.744, "cells": 6}, "refractive_index": {"mean": 2.066, "standard_error": 0.01, "cells": 4}, "static_dielectric_constant": {"mean": 20.665, "standard_error": 1.02, "cells": 4}, "tauc_gap_ev": {"mean": 5.422, "standard_error": 0.052, "cells": 4}, "mean_coordination": {"mean": 6.573, "standard_error": 0.066, "cells": 6}, "mean_bond_length_angstrom": {"mean": 2.215, "standard_error": 0.003, "cells": 6}, "formation_energy_ev_per_atom": {"mean": -3.792, "standard_error": 0.007, "cells": 6}, "reuss_lower_bound_on_youngs_modulus_gpa": 122.3, "neighbours": {"Hf": {"O": {"number": 6.268, "median_distance_angstrom": 2.098}}, "La": {"O": {"number": 7.765, "median_distance_angstrom": 2.537}}, "O": {"Hf": {"number": 2.095, "median_distance_angstrom": 2.098}, "La": {"number": 0.347, "median_distance_angstrom": 2.537}, "Y": {"number": 1.208, "median_distance_angstrom": 2.325}}, "Y": {"O": {"number": 6.851, "median_distance_angstrom": 2.325}}}, "spectrum": {"note": "Near and below the gap it includes the defect states that so fast a quench leaves.", "photon_energy_ev": [4.4, 4.9, 5.4, 5.9, 6.4, 6.9, 7.4, 7.9, 8.4], "epsilon_2": [0.0, 0.0, 0.037, 0.31, 1.104, 2.499, 3.857, 4.782, 5.229]}, "notes_on_the_results": {"remarks": ["HSE06's highest filled and lowest empty levels at Γ, which may be a defect's, lie 5.29, 5.22, 5.44, 5.07 eV apart in the cells. It puts the six levels on each side of the gap 1.11 eV further apart, on average, than r²SCAN does.", "Tauc's line is fitted to the cells' mean r²SCAN spectrum of independent electrons, raised by that much, where α is 30,000 to 200,000 cm⁻¹. α first reaches 10,000 cm⁻¹ at 5.60 eV and 100,000 cm⁻¹ at 6.30 eV.", "The cells' own indices are 2.060, 2.046, 2.064, 2.095, and those cells' mean density is 7.985 g/cm³."]}, "run_times": ["melt and quench on the learned potential PET-MAD-S 1.6 (with VASP's single points, to correct its pressure), 6 runs (98 to 101 atoms): 3,860 to 9,628 s each on 4 vCPUs (AMD EPYC, Intel Xeon).", "r²SCAN+rVV10 relaxation in VASP, 6 runs (98 to 101 atoms): 384 to 2,523 s each on 16 vCPUs (AMD EPYC, Intel Xeon).", "r²SCAN response to a field in VASP, 4 runs (98 to 101 atoms): 1,217 to 10,627 s each on 16 vCPUs (AMD EPYC, Intel Xeon).", "r²SCAN+rVV10 force constants in VASP, 4 runs (98 to 101 atoms): 843 to 1,209 s each on 16 vCPUs (AMD EPYC, Intel Xeon).", "r²SCAN+rVV10 elastic constants in VASP, 6 runs (98 to 101 atoms): 1,061 to 1,601 s each on 16 vCPUs (AMD EPYC, Intel Xeon).", "HSE06 levels in VASP, 4 runs (98 to 101 atoms): 218 to 444 s each on 16 vCPUs (AMD EPYC, Intel Xeon).", "r²SCAN optical spectrum in VASP, 4 runs (98 to 101 atoms): 721 to 1,197 s each on 16 vCPUs (AMD EPYC, Intel Xeon)."]}